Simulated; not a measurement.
{"formula": "In2TiTa2Se6", "space_group": "C2/m", "property": "band gap", "method": {"name": "HSE06, without phonons or spin–orbit coupling, but for the values that name the coupling", "program": "dft", "known_error": "In our tests HSE06 closed several narrow gaps, of up to 0.3 eV, and an optical one of 0.75 eV. A zero can also be false where the real crystal has a lower symmetry."}, "notes": ["The calculation keeps the crystal's symmetry, so it could miss a gap that needs orbitals or charges to order, or atoms to pair."], "values": {"band_gap_eV": 0.0, "band_gap_with_spin_orbit_eV": 0.0}, "structure": {"cell": {"a": 6.124, "b": 10.742, "c": 8.592, "beta": 104.16}, "sites": [["In", "4g", 0, 0.2741, 0], ["Ti", "2c", 0, 0, 0.5], ["Ta", "4h", 0, 0.3663, 0.5], ["Se", "4i", 0.3873, 0, 0.7139], ["Se", "8j", 0.1034, 0.1706, 0.3241]], "relaxed_in": "r²SCAN+rVV10", "starting_structure": "a calculated one from the Alexandria database"}, "ground_state": {"method": "r²SCAN+rVV10", "program": "dft", "energy_above_hull_meV_per_atom": 115, "band_gap_eV": 0.0, "band_gap_with_spin_orbit_eV": 0.0, "magnetic_order": "none"}, "notes_on_the_results": {"notes": ["When HSE06 is made self-consistent with spin–orbit coupling, there is still no gap."]}, "run_times": {"this_property": ["HSE06 single point with band energies (11 atoms, 75 k-points, bands at 10 k-points): 1.7 min on 16 vCPUs (Intel Xeon).", "HSE06 single point (11 atoms, 75 k-points): 82 s on 16 vCPUs (Intel Xeon).", "r²SCAN+SOC single point with band energies (11 atoms, 96 k-points, with a search for the band edges over many further k-points): 79 s on 16 vCPUs (Intel Xeon).", "HSE06+SOC single point with band energies (11 atoms, 75 k-points, bands at 4 k-points): 7.5 min on 32 vCPUs (Intel Xeon).", "r²SCAN single point (11 atoms, 40 k-points): 19 s on 4 vCPUs (Intel Xeon).", "r²SCAN single point (11 atoms, 384 k-points): 8 s on 16 vCPUs (AMD EPYC).", "r²SCAN single point with band energies (11 atoms, 180 k-points, bands at 222 k-points): 34 s on 16 vCPUs (Intel Xeon).", "Together these used 5.4 vCPU-hours."]}}